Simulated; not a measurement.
{"formula": "Ca2ZnSi2O7", "space_group": "P-42_1m", "property": "large polarons", "method": {"name": "r²SCAN, by Fröhlich's model and Feynman's solution of it, from the band masses, the Born charges and the vibrations at Γ", "program": "dft", "known_error": "In our tests on six simple semiconductors and halides, the electrons' coupling lay within 20% of the value that follows from measurements in five (listed by Devreese, arXiv:cond-mat/0004497) and was half of it in CuCl (whose measured phonon we took from memory), and holes, edges of d or f bands and compounds of Pb, Bi or Po weren't tested."}, "notes": ["Masses are in electron masses, at the polar phonons' energy from each band edge, and α is the Fröhlich coupling. The model leaves out short-range forces, which can trap a carrier whatever its α.", "The remaining notes are on the crystal's structure and ground state.", "The gap in r²SCAN is typically 20 to 30% too narrow, by our tests."], "values": {"electron_frohlich_coupling": 2.93, "electron_polaron_binding_meV": 164, "electron_polaron_mass_m_e": 0.88, "hole_frohlich_coupling": 8.25, "hole_polaron_binding_meV": null, "hole_polaron_mass_m_e": null, "mean_longitudinal_polar_phonon_meV": 54}, "structure": {"cell": {"a": 7.81, "c": 4.992}, "sites": [["Ca", "4e", 0.1681, 0.6681, 0.4967], ["Zn", "2a", 0, 0, 0], ["Si", "4e", 0.359, 0.859, 0.066], ["O", "2c", 0, 0.5, 0.8167], ["O", "4e", 0.3584, 0.8584, 0.746], ["O", "8f", 0.0823, 0.1852, 0.7796]], "relaxed_in": "r²SCAN", "starting_structure": "a measured one from the Crystallography Open Database"}, "ground_state": {"method": "r²SCAN", "program": "dft", "energy_above_hull_meV_per_atom": 8, "magnetic_order": "none"}, "notes_on_the_results": {"notes": ["ε∞ is 2.88 and ε₀ is 10.8, and 1/ε∞ − 1/ε₀, as a mean over directions, is 0.252. The longitudinal polar modes that screen most lie between 23 and 131 meV. One mean stands for them only roughly.", "Electrons, at Γ: the conductivity mass is 0.48, and α uses ⟨√m⟩² = 0.48. Summed over the polar modes, α is 2.93, and with a mean phonon of 54 meV the length √(ħ/2mω) is 12.1 Å. The polaron is bound by 164 meV, and its mass is 0.88.", "Holes, at Z: the conductivity mass is 3.4, and α uses ⟨√m⟩² = 3.7. Summed over the polar modes, α is 8.25, and with a mean phonon of 53 meV the length √(ħ/2mω) is 4.4 Å. The polaron is bound by 540 meV, and its mass is 230. With the band's anisotropy, the coupling is taken to add to the polaron's mass as α = 9.11 would in a round band. By direction and band, the masses run from about 1.8 to 6.0 or more, so one mass stands for them only roughly. The polaron's binding and mass count as no value, since so strongly coupled a carrier may well trap itself and hop, which a large polaron's model doesn't describe."]}, "run_times": {"this_property": ["r²SCAN DFPT Γ-point phonons, permittivity and Born charges with their ground state (24 atoms, 45 k-points, 45-point k-mesh for the density and further k-points of its own for the field's response): 62 s on 16 vCPUs (Intel Xeon).", "r²SCAN single point with band energies, 2 runs (24 atoms, 45 k-points, bands at 49 k-points): 12 to 15 s each on 16 vCPUs (AMD EPYC).", "Together these used 24 vCPU-minutes."]}}